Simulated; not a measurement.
{"fragment": "SiH3", "formula": "SiH3", "covered_by": "I*, 9 in the cell, or 6.6 a nm²", "face": "C54-TiSi₂(111)", "about": "Part of a network of reactions for the thermal atomic layer deposition of TiSi2 on itself. The slab was cut from the crystal at rev-vdW-DF2's lattice (a = 4.805, b = 8.267, c = 8.541 Å), and is 6.9 Å thick, with its lowest 42% of atoms held and Si outermost. In rev-vdW-DF2 it had the lowest surface energy of 26 endings of 9 low-index faces that aren't polar, each in its smallest cell, at chemical potentials midway between those of the film's equilibria with its two neighbouring solids. In rev-vdW-DF2's tests of this slab with Cl, CO and an adatom, a finer k-mesh than the energies' moved an energy of adsorption by up to 0.01 eV (1.1%), a wider cell (where the site was the same) by 0.006 eV (0.5%), and more held layers by 0.04 eV (3.5%), where the percentages are of those energies' mean size. The film is taken to be this form of the crystal, though it may grow in another, or be amorphous.", "method": "Plane-wave PAW DFT in our DFT code. rev-vdW-DF2 made the structures and vibrations, from starts that learned potentials proposed, and r²SCAN+rVV10, optB88-vdW and RPBE are single points on those structures. optB88-vdW is close kin to rev-vdW-DF2, so their agreement shows little. RPBE has no dispersion, so it binds large fragments too weakly, to the slab and to each other. A star marks what is adsorbed. Energies are electronic, with no zero-point energy unless they say so. PET-MAD ran with D3 dispersion. The slab is Ti24Si48, with its lowest 30 atoms held, in a cell of 1.36 nm² by 22.5 Å, with a dipole correction. Its k-mesh is 2×2 shifted for structures and 3×3 for energies, which are extrapolated from a Gaussian smearing of 0.2 eV. Each energy had a search for lower electronic states. rev-vdW-DF2's also tested for a magnet, and the other methods have spin only where it found one. In a bond or a structure the slab's atoms are marked (s) and the layer's (l), and z is from the slab's highest atom under the layer alone. Atoms count as bonded within 1.22 times the sum of their covalent radii plus 0.1 Å, and hollows of different stacking aren't told apart. Wavenumbers are with the slab held still, so by the reduced mass the stretch of a bond to one of its atoms is too low, by up to about half where that atom is much the lighter. The layer is held still too, so the stretch of a heavy atom's bond to one of its light atoms can be several times too low. The layer's copies are spectators, and whatever the equation names is added to them. Every structure has that same count, which stay whole on the slab but are arranged anew, and its energy is taken against the layer alone, as its own search arranged it, which needn't be the lowest way. What is added can squeeze the spectators into the rest of a small cell, which can cost more than on a wide face at this coverage. Only a metal atom that is added, bare or in a complex, may bond to spectators, and not if one of its ligands is their like. Any other bond to one counts as another species, and so as another step. Whether such a layer would form, or last at a process's temperature, isn't tested here.", "the_layer_alone_in_rev-vdW-DF2": {"copies_by_their_bonds": {"I to 1 Si and 1 Ti": 6, "I to 1 Si": 2, "I to 1 Si and 2 Ti": 1}, "it_rebuilds_the_face": "It moves atoms of the slab by up to about 1.2 Å."}, "known_errors": ["Against 9 binding energies of H, O and small molecules on Ru, Rh and Ir, derived from measurements, the mean absolute error was 0.33 eV (29% of the mean size) in rev-vdW-DF2, 0.49 (43%) in r²SCAN+rVV10, 0.33 (29%) in optB88-vdW and 0.29 (25%) in RPBE. In rev-vdW-DF2, all of them were too strong. RPBE's error is mostly that of NH₃ and two alkanes, which it binds too weakly or not at all. In rev-vdW-DF2, 7 differences between them of over 0.2 eV (0.61 on average) were 25% off, and 100% had the right sign. So rev-vdW-DF2 missed our pass mark (0.2 eV and 25%, with differences under 50% off and 85% right in sign). Trends between faces are barely tested. No measured case had a halogen, a precursor or a large ligand, or was on Mo or a compound.", "That check is of clean faces. Among spectators only two values were checked, water's binding among O on Ru and CO's barrier to burning among O on Rh (with 0.44 of a layer, against the measured 0.5), and the mean absolute error was 0.18 eV (20% of the mean size) in rev-vdW-DF2, 0.33 (37%) in r²SCAN+rVV10, 0.18 (21%) in optB88-vdW and 0.27 (30%) in RPBE. These are too few for a pass.", "A lower arrangement may exist. A fragment that is no step's reactant has seldom had such a start.", "Of 161 random states and tops on covered faces, a search twice as long from another seed found one lower by over 0.1 eV for 29 (18%), by 1.12 eV at most, and only a higher one for 25. It found one for 1 of the 2 that had none.", "In 14 random cases with no spin in the narrower cells, VASP's r²SCAN+rVV10 gave the saddles' heights over their two ends within 0.008 eV of this program's on average (1.0% of their mean size), and 0.04 eV at worst."], "search": "The learned potential PET-MAD relaxed 124 starts, and then 64 changes to the lowest. Some were set aside, as a spectator rose out of contact with the slab (30 starts); one of the slab's atoms left its site (13 starts); it bonded to a spectator (12 starts); two spectators came within bonding distance (5 starts); it broke up (2 starts). Another learned potential relaxed the lowest again. DFT relaxed 4 of the proposed structures.", "reaction": "SiH4(g) → SiH3* + 0.5 H2(g)", "its_energy_eV": {"covered": {"rev-vdW-DF2": 0.07, "r²SCAN+rVV10": 0.11, "optB88-vdW": 0.21, "RPBE": 0.86, "range": "0.79 eV, 253% of their mean size (0.14 eV without RPBE)", "signs": "agree"}, "clean": {"rev-vdW-DF2": -0.4, "r²SCAN+rVV10": -0.43, "optB88-vdW": -0.35, "RPBE": 0.02}}, "rise_from_the_clean_face_eV": {"rev-vdW-DF2": 0.47, "r²SCAN+rVV10": 0.54, "optB88-vdW": 0.55, "RPBE": 0.84, "range": "0.37 eV, 62% of their mean size (0.08 eV without RPBE)", "signs": "agree"}, "in_rev-vdW-DF2": {"bonded": "Si to 2 Si and 1 Ti; H to 1 Ti", "bonded_on_the_clean_face": "Si to 1 Si and 1 Ti; H to 1 Ti", "bonds_to_the_slab_Å": {"Si1–Si(s)": [2.42, 2.62], "Si1–Ti(s)": [2.83], "H4–Ti(s)": [1.88]}, "own_bonds_Å": {"Si1–H2": 1.5, "Si1–H3": 1.49, "Si1–H4": 1.58}, "bader_charge_e": -0.04, "bader_charges_e": {"Si1": 1.84, "H2": -0.59, "H3": -0.63, "H4": -0.65}, "work_function_eV": {"the_layer_alone": 4.91, "with_it": 4.93}, "wavenumbers_cm-1": "142 165 276 365 461 617 667 862 1233 1664 2098 2159", "to_the_nearest_spectators_Å": ["H3–I(l) 3.29", "Si1–I(l) 3.45", "Si1–I(l) 3.67"], "structure_Å": "Si1 0.00 0.00 0.96; H2 1.04 -0.02 2.04; H3 -1.35 -0.01 1.59; H4 0.41 -1.39 0.34; Ti(s) -0.12 -1.47 -1.46; Si(s) -1.18 0.85 -1.22; Si(s) 0.71 2.07 -0.07; I(l) -4.01 1.92 1.56; I(l) -0.33 3.18 2.27; I(l) -1.33 -3.10 2.41"}, "notes_on_the_results": {"doubts": ["SiH3*, with the layer, moves an atom of the slab by about 1.43 Å, so it doesn't simply lie on the face as that was cut."]}, "run_times": ["a search for a fragment's layers with the learned potential PET-MAD (90 atoms): 1,979 s on 16 vCPUs (AMD EPYC).", "anneals by molecular dynamics, and relaxations with a learned potential, and not DFT (81 atoms): 85 s on one shared H100.", "relaxations with a learned potential, and not DFT, 2 runs (81 to 85 atoms): 1 s each on one shared H100.", "rev-vdW-DF2 relaxation of a slab in our DFT code, 9 runs (81 to 85 atoms): 67 to 166 s each on 16 vCPUs (AMD EPYC).", "rev-vdW-DF2 single point on a slab in our DFT code, with a search for lower electronic states, 3 runs (81 to 85 atoms): 22 to 364 s each on 16 vCPUs (AMD EPYC, Intel Xeon).", "a search for a fragment's poses with the learned potential PET-MAD (76 atoms): 189 s on 16 vCPUs (AMD EPYC).", "a search for a fragment's poses among spectators with the learned potential PET-MAD (85 atoms): 827 s on 16 vCPUs (Intel Xeon).", "r²SCAN+rVV10 single point on a slab in our DFT code, with a search for lower electronic states, 2 runs (81 to 85 atoms): 145 to 267 s each on 16 vCPUs (AMD EPYC, Intel Xeon).", "optB88-vdW single point on a slab in our DFT code, with a search for lower electronic states, 2 runs (81 to 85 atoms): 56 to 92 s each on 16 vCPUs (AMD EPYC, Intel Xeon).", "RPBE single point on a slab in our DFT code, with a search for lower electronic states, 2 runs (81 to 85 atoms): 33 to 51 s each on 16 vCPUs (AMD EPYC, Intel Xeon).", "rev-vdW-DF2 force constants of an adsorbate by finite differences in our DFT code (85 atoms): 381 s on 16 vCPUs (AMD EPYC)."]}